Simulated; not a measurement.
{"formula": "Ag2MgBr4", "space_group": "I-42m", "property": "refractive index and optical absorption", "method": {"name": "r²SCAN+rVV10 by independent particles, moved to HSE06's gap, without excitons, local fields, phonons or spin–orbit coupling", "program": "dft", "known_error": "In our tests on 54 crystals with direct gaps over 1.2 eV, it missed the refractive index measured below the gap by 3% on average, while Abbe numbers were about a quarter too high, and absorption near the edge was often only half the measured."}, "notes": ["The onsets share the error of HSE06's gap. In our tests on 80 compounds of Cu or Ag, HSE06 missed the measured gap by 0.35 eV on average, and was usually too narrow.", "The remaining notes are on the crystal's structure and ground state.", "r²SCAN+rVV10 puts Cu's and Ag's filled d levels too high, so such a compound's gap is typically 1 to 2 eV too narrow, and can close."], "caution": "Some of these results are doubtful; see the notes after them.", "structure": {"cell": {"a": 5.948, "c": 11.828}, "sites": [["Ag", "4d", 0, 0.5, 0.25], ["Mg", "2a", 0, 0, 0], ["Br", "8i", 0.2553, 0.2553, 0.1093]], "relaxed_in": "r²SCAN+rVV10", "starting_structure": "a calculated one, made by putting other elements into a structure from the Materials Project or the Crystallography Open Database and relaxing it with the learned potential PET-OMat"}, "values": {"refractive_index_at_long_wavelengths": 1.85, "electronic_permittivity": 3.44, "refractive_index_at_589_nm": 1.9, "refractive_index_at_589_nm_by_polarisation": {"across c": 1.9, "along c": 1.91}, "birefringence_at_long_wavelengths": 0.014, "birefringence_at_589_nm": 0.014, "abbe_number": 25, "onset_of_direct_absorption_at_1_per_μm_eV": 3.52, "onset_above_band_gap_eV": 0.03, "onset_of_direct_absorption_at_10_per_μm_eV": 5.18, "direct_absorption_at_589_nm_per_μm": 0, "efficiency_of_an_ideal_solar_cell_0.5_μm_thick_by_direct_absorption_percent": 1.1}, "ground_state": {"method": "r²SCAN+rVV10", "program": "dft", "energy_above_hull_meV_per_atom": 87, "magnetic_order": "none"}, "notes_on_the_results": {"notes": ["Every transition is moved up by 0.89 eV, which makes the least direct gap 3.49 eV, as in HSE06. That is also its band gap.", "The transition across r²SCAN+rVV10's least direct gap, at Γ, is allowed: its Kane energy 2|p|²/m is 2.63 eV, as a mean over polarisations (3.9 across c and 0.00 along c). That is summed over the 2 transitions within about 0.03 eV of the lowest.", "Some polarisation reaches 1 per μm at 3.50 eV, and at 3.84 eV all of them do, a spread of 0.33 eV. By axis, it is first reached at 3.50 eV across c and 3.84 eV along c.", "Up to 10 eV, the mean ε₂, smoothed by 0.1 eV, has peaks of 1.9 at 5.7 eV and 5.8 at 9.2 eV.", "Spin–orbit coupling, which is left out, narrows the band gap by 0.06 eV, and may move the onsets by as much."]}, "run_times": {"this_property": ["HSE06 single point with band energies (7 atoms, 75 k-points, bands at 4 k-points): 30 s on 16 vCPUs (Intel Xeon).", "r²SCAN+rVV10 single point with independent-particle optics (7 atoms, 75 k-points, 76 bands, k·p interpolation between the k-points): 34 s on 4 vCPUs (Intel Xeon).", "r²SCAN+rVV10 single point with independent-particle optics (7 atoms, 75 k-points, 1 k-point for the optics, 16 empty bands): 25 s on 4 vCPUs (Intel Xeon).", "Together these used 12 vCPU-minutes."]}}